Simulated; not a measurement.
{"formula": "CoAs", "space_group": "Pnma", "property": "electric field gradients and quadrupole couplings", "method": {"name": "r²SCAN", "program": "dft", "known_error": "In our tests on 74 crystals, none a known magnet or with a U, 83 quadrupole couplings lay typically 10% from the measured ones, but small ones can be far off, and in four salts with nearly degenerate d orbitals Fe's Mössbauer splittings were mostly 1.6 to 3 times too large."}, "notes": ["The gradients are for atoms at rest. Vzz is the tensor's principal value of largest size. A coupling is the size of eQVzz/h, for the isotope's tabulated quadrupole moment Q (Stone, IAEA, INDC(NDS)-0833, 2021).", "The gradients are those of the magnetic state, whose order, uneven filling of the orbitals or slight distortion can give a site a gradient or an asymmetry that the structure's symmetry forbids. Where it makes a site's atoms differ, the largest is given. An NQR line leaves out the hyperfine field of that order, which would split it.", "The remaining notes are on the crystal's structure and ground state.", "r²SCAN puts the magnetic metals Cr, Fe and Co too low in energy beside many of their compounds, so one that has been made can seem unstable, most of all where that element is among its competing phases.", "r²SCAN can give a metal moments that are too large, or that the real one lacks, and can choose the wrong order."], "caution": "Some of these results are doubtful; see the notes after them.", "structure": {"cell": {"a": 5.218, "b": 3.455, "c": 5.861}, "sites": [["Co", "4c", -0.0014, 0.25, 0.2055], ["As", "4c", 0.2034, 0.25, 0.5856]], "relaxed_in": "r²SCAN", "starting_structure": "a measured one from the Crystallography Open Database"}, "values": {"sites": {"Co": {"Vzz_1e21_V_per_m2": -0.21, "asymmetry": 0.47, "isotope": "59Co", "quadrupole_coupling_size_MHz": 2.17, "highest_NQR_line_MHz": 0.455}, "As": {"Vzz_1e21_V_per_m2": 10.4, "asymmetry": 0.73, "Vzz_axis": "at 89° to its shortest bond (to Co)", "isotope": "75As", "quadrupole_coupling_size_MHz": 78.3, "highest_NQR_line_MHz": 42.4}}}, "ground_state": {"method": "r²SCAN", "program": "dft", "energy_above_hull_meV_per_atom": 17, "magnetic_order": "ferromagnetic"}, "notes_on_the_results": {"notes": ["By Löwdin's projections, As's p orbital along the axis of Vzz holds 1.12 electrons, and the two across it 1.24 each on average. These counts move charge from anions to cations, so they compare only between sites with like neighbours, and to about 0.03 electron. In our tests an imbalance of under 0.2 electron followed the gradient poorly.", "At Co, a coarser mesh of k-points may change the gradient by up to a quarter, or by 0.04 × 10²¹ V/m² where it is small."]}, "run_times": {"this_property": ["r²SCAN single point with electric field gradients, 2 runs (8 atoms, spin-polarised): 47 s (1,728 k-points) and 75 s (3,740 k-points) on 16 vCPUs (AMD EPYC).", "r²SCAN single point (8 atoms, 840 k-points, spin-polarised): 37 s on 16 vCPUs (AMD EPYC).", "Together these used 42 vCPU-minutes."]}}